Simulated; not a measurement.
{"material": "amorphous Sr₃₇Al₃₃Si₃₀ oxide", "nominal_atomic_percent": {"Al": 13.39, "O": 59.43, "Si": 12.17, "Sr": 15.01}, "how_its_cells_were_made": "The learned potential PET-MAD-S 1.6 cooled 6 melts of about 100 atoms (starting temperature 3800 to 4300 K) at 84 to 94 K/ps, with its pressure corrected to DFT's, to 45% of their starting temperature, and then to 300 K in a few ps. VASP, in r²SCAN+rVV10 without spin, then relaxed each glass's atoms and volume at 0 K. Springs kept the hot anions from pairing. So fast a quench leaves more disorder than a real glass has, and the composition may really crystallise or unmix.", "cell": "Number 4 of 6. One cell's values scatter about the glass's.", "atoms_in_the_cell": {"Al": 14, "O": 60, "Si": 12, "Sr": 15}, "structure": {"method": "A learned potential's quench, last relaxed in r²SCAN+rVV10 by our DFT code.", "cubic_cell_side_angstrom": 11.594, "positions_angstrom": {"Al": [[0.01, 2.25, 4.27], [10.27, 7.69, 4.86], [8.72, 3.23, 11.1], [2.26, 3.96, 5.9], [4.8, 8.69, 5.54], [0.37, 10.21, 9.67], [6.43, 11.02, 10.49], [5.32, 2.45, 10.86], [6.62, 4.46, 4.14], [0.74, 5.1, 8.36], [5.12, 2.44, 6.44], [10.69, 4.46, 5.11], [9.24, 0.66, 9.31], [9.36, 11.39, 4.11]], "O": [[5.66, 0.79, 11.29], [5.61, 0.78, 5.93], [1.16, 0.87, 6.38], [8.82, 2.87, 1.26], [6.96, 9.91, 0.12], [8.87, 7.42, 0.49], [8.83, 11.0, 5.74], [10.31, 10.36, 3.06], [5.82, 3.38, 5.18], [6.79, 8.46, 8.7], [8.69, 8.03, 4.21], [4.25, 7.63, 9.43], [9.55, 1.61, 7.76], [0.41, 8.99, 8.3], [10.32, 1.18, 4.56], [5.07, 10.2, 9.68], [10.81, 6.08, 4.8], [3.28, 11.48, 5.08], [7.92, 3.38, 3.58], [1.14, 9.93, 2.06], [6.95, 3.11, 10.32], [9.52, 3.78, 6.23], [1.29, 5.54, 9.91], [7.38, 5.85, 4.82], [9.51, 1.9, 10.44], [10.16, 8.33, 6.52], [0.27, 6.53, 7.45], [4.64, 9.14, 7.3], [3.05, 9.33, 0.44], [0.52, 3.48, 5.48], [9.06, 5.34, 2.15], [3.4, 2.64, 6.32], [6.85, 5.6, 0.66], [2.66, 4.71, 4.42], [9.89, 7.37, 8.99], [1.31, 7.4, 1.27], [9.16, 4.94, 11.16], [1.55, 1.53, 3.81], [8.5, 3.98, 8.51], [11.21, 3.72, 8.33], [2.21, 4.69, 7.5], [6.1, 5.08, 8.66], [10.55, 3.57, 3.43], [5.3, 3.31, 0.83], [0.85, 10.68, 4.6], [6.44, 7.98, 5.69], [7.7, 11.38, 9.32], [5.4, 10.12, 4.7], [7.93, 11.59, 3.21], [6.43, 7.75, 2.95], [4.95, 0.9, 3.32], [6.31, 2.56, 7.76], [3.87, 2.6, 9.97], [0.47, 9.22, 11.14], [4.29, 5.77, 0.64], [10.34, 10.86, 9.33], [1.55, 11.44, 9.48], [0.04, 8.36, 3.98], [3.35, 7.86, 5.24], [5.52, 4.79, 2.85]], "Si": [[0.21, 9.84, 3.37], [4.85, 0.03, 4.66], [8.46, 5.89, 0.71], [9.13, 3.76, 2.57], [10.94, 7.79, 7.85], [1.54, 8.92, 0.8], [9.78, 3.24, 7.76], [5.47, 4.9, 1.24], [5.18, 8.78, 8.81], [7.18, 7.4, 4.32], [6.88, 3.7, 8.75], [1.78, 0.38, 5.0]], "Sr": [[5.1, 8.09, 0.6], [10.93, 10.99, 6.79], [3.76, 3.0, 3.32], [6.81, 1.37, 1.88], [7.68, 6.52, 7.47], [11.3, 6.62, 11.21], [1.97, 1.98, 8.37], [6.95, 10.36, 6.89], [3.7, 5.21, 9.87], [3.32, 11.43, 10.97], [8.0, 1.84, 5.58], [1.95, 6.78, 3.61], [8.69, 9.05, 10.19], [2.54, 7.67, 7.47], [8.16, 9.34, 2.15]]}}, "density": {"method": "The volume that VASP's r²SCAN+rVV10 gave after the learned potential's quench.", "known_error": "It was 4% from the measured density (root mean square) in 45 oxide glasses and dense films.", "g_per_cm3": 3.18}, "thermal_conductivity": {"method": "Calculated by the harmonic theory of Allen and Feldman, in r²SCAN+rVV10 without spin, by our plane-wave PAW DFT code. That relaxed the cell's atoms again at its volume, to 0.003 eV/Å, and found its force constants by perturbation theory, at 500 eV and Γ. They were interpolated to 4×4×4 wavevectors, with the long-ranged forces of the Born charges. A mode's diffusivity sums its couplings to the others by the heat flux, and we gave that sum's delta function a Gaussian's standard deviation of 1.2 meV, which is four spacings of the lower half of the modes. The modes have Bose–Einstein statistics, and the structure is frozen at every temperature. Anharmonicity, the long free paths of sound waves, any electrons' heat and a film's interfaces are left out.", "known_error": "It usually reads low, and it failed its check on films. For about 55 bulk oxide glasses at room temperature, it gave a median 0.8 of the measured value, and 0.65 to 1.1 for eight in ten. About a quarter of those were measured as diffusivities, which we multiplied by our own heat capacities. For 19 oxide and nitride films the median was 0.8 too, but that range was 0.5 to 1.6, and it predicted the changes between one laboratory's films no better than assuming none. In–Zn and In–Ga–Zn oxides read 0.45 to 0.75, and no oxide of Hf or Zr could be checked. Other temperatures are nearly unchecked, and the cold values can be much lower still, as Si₃N₄'s was at 100 K.", "at_300_k_w_per_m_k": 0.649, "along_x_y_and_z_at_300_k_w_per_m_k": [0.616, 0.69, 0.642], "by_temperature_w_per_m_k": {"100 K": 0.362, "150 K": 0.479, "200 K": 0.556, "250 K": 0.61, "300 K": 0.649, "400 K": 0.7, "500 K": 0.729, "600 K": 0.748}}, "dielectric_response": {"method": "Perturbation theory in r²SCAN+rVV10 by our DFT code, on a shifted 2×2×2 mesh, with the ions' part from the harmonic modes at Γ. One soft mode can dominate that part in a cell.", "known_error": "These weren't themselves checked against measurements. In 356 oxide cells both constants were a median 2% above those of a method in VASP, whose static constant erred by about 25% against measured oxides. That one was 1.6 to 1.8 times too high for five of nine films with much La or Zr, and only 0.4 to 0.6 of the four highest measured constants, those of Nb₂O₅, SrTa₂O₆, LaLuO₃ and a bismuth borate.", "electronic_dielectric_constant": 2.55, "static_dielectric_constant": 7.68, "mean_born_charges_e": {"Al": 2.52, "O": -1.78, "Si": 3.0, "Sr": 2.37}}, "run_times": ["r²SCAN+rVV10 relaxation, perturbation theory with a field and Allen–Feldman sums in our DFT code (101 atoms): 607 s on 16 vCPUs (AMD EPYC)."]}